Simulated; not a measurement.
{"formula": "CsCoOsP2", "space_group": "I-4m2", "property": "band gap", "method": {"name": "HSE06, without phonons or spin–orbit coupling, but for the values that name the coupling", "program": "dft", "known_error": "In our tests HSE06 closed several narrow gaps, of up to 0.3 eV, and an optical one of 0.75 eV. A zero can also be false where the real crystal has a lower symmetry."}, "structure": {"cell": {"a": 3.83, "c": 14.629}, "sites": [["Cs", "2a", 0, 0, 0], ["Co", "2c", 0, 0.5, 0.25], ["Os", "2d", 0, 0.5, 0.75], ["P", "4e", 0, 0, 0.3334]], "relaxed_in": "r²SCAN", "starting_structure": "a calculated one from the Open Quantum Materials Database"}, "values": {"band_gap_eV": 0.0, "band_gap_with_spin_orbit_eV": 0.0}, "ground_state": {"method": "r²SCAN", "program": "dft", "energy_above_hull_meV_per_atom": 0, "band_gap_eV": 0.0, "band_gap_with_spin_orbit_eV": 0.0, "magnetic_order": "none"}, "notes_on_the_results": {"notes": ["When HSE06 is made self-consistent with spin–orbit coupling, there is still no gap."]}, "run_times": {"this_property": ["HSE06 single point with band energies (5 atoms, 147 k-points, bands at 3 k-points): 18 s on 16 vCPUs (Intel Xeon).", "r²SCAN+SOC single point with band energies (5 atoms, 243 k-points, with a search for the band edges over many further k-points): 8 s on 16 vCPUs (Intel Xeon).", "HSE06+SOC single point with band energies (5 atoms, 147 k-points, bands at 3 k-points): 2.0 min on 16 vCPUs (Intel Xeon).", "Together these used 39 vCPU-minutes."]}}